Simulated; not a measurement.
{"formula": "InVO4", "space_group": "P2/c", "property": "point defect", "of": {"defect": "interstitial H"}, "method": {"name": "r²SCAN supercell at one k-point, searched from several starting structures in PBEsol, corrected for its size, and set against HSE06's band edges", "program": "VASP 6.6.1, with our DFT code for the band edges and the permittivity, and pydefect 0.10.1 for the correction", "known_error": "This sort of defect wasn't checked systematically, but donors' levels deeper than 0.1 eV were 0.4 eV from measured ones on average, and anion vacancies' 0.6 eV; formation energies were 0.5 eV off for Schottky and Frenkel pairs, nearly all in halides, and a like calculation of neutral oxygen vacancies was 0.8 eV off."}, "notes": ["Charges from +1 to −1 were calculated, in a supercell of 96 atoms whose images lie 11.0 Å apart. There, at one mean-value k-point, away from Γ, VASP relaxed eleven defect structures with PBEsol, and then, with r²SCAN, the best at each charge that the defect held. A relaxation stops, often at its first step in the second functional, once it is predicted to gain under 4 meV more in the first or 8 meV in the second, and that gain is counted. One that runs out of steps may have up to 50 meV left. The size correction (after Kumagai and Oba) uses a static permittivity of 19 to 47 by axis.", "Only its likeliest places were calculated, so a lower one may have been missed. Only the nearest neighbours are listed, so longer bonds may be left out. In such a compound of V, HSE06's gap may be too wide as well as too narrow, and the levels' depths err with it. The edges' error also passes into the formation energies of charged states, and of those with a shallow or localised carrier.", "The remaining notes are on the crystal's structure and ground state.", "A real form can lie above another if it is made at high pressure or temperature. DFT can also misrank two forms, as r²SCAN puts rutile above anatase, and hcp Co above bcc.", "The gap in r²SCAN is typically 20 to 30% too narrow, by our tests."], "values": {"host_band_gap_eV": 3.04, "stable_charges": [1, 0], "transition_levels": [{"charges": "+1/0", "above_valence_band_eV": 2.39, "below_conduction_band_eV": 0.65}], "formation_energy_with_fermi_level_at_valence_band_top_eV": {"+1": -2.1, "0": 0.29}, "formation_energy_with_fermi_level_in_mid_gap_eV": -0.59, "growth_for_these_energies": {"favours_the_defect": "most", "chemical_potentials_from_elements_at_0_K_eV": {"H": -0.79}, "in_equilibrium_with": ["the phases into which the crystal would decompose, in its place", "solid In₂O₃ from the Materials Project", "solid InV₃O₉ from Alexandria", "solid V₆O₁₃ from the Materials Project", "solid InO(OH) from the Materials Project"]}, "unpaired_electrons": {"+1": 0, "0": 1}, "capture_of_a_carrier": {"charge_before": 0, "captures": "hole", "zero_phonon_line_eV": 2.39, "relaxation_energy_eV": 0.59, "mean_phonon_energy_meV": 76, "huang_rhys_factor": 7.8, "classical_barrier_to_nonradiative_capture_eV": 1.37, "emission_peak_if_radiative_eV": 1.8, "emission_width_at_300_K_eV": 0.53}}, "structure": {"cell": {"a": 4.737, "b": 5.632, "c": 4.942, "beta": 92.15}, "sites": [["In", "2e", 0, 0.2005, 0.25], ["V", "2f", 0.5, 0.6809, 0.25], ["O", "4g", 0.2515, 0.1235, 0.611], ["O", "4g", 0.2897, 0.4032, 0.0441]], "relaxed_in": "r²SCAN", "starting_structure": "a calculated one from the Materials Project"}, "ground_state": {"method": "r²SCAN", "program": "our DFT code", "energy_above_hull_meV_per_atom": 57, "magnetic_order": "none"}, "notes_on_the_results": {"notes": ["Aligned by the mean electrostatic potential, HSE06's valence-band top lies 0.66 eV below r²SCAN's, and its conduction-band bottom 0.43 eV above r²SCAN's, whose gap is 1.94 eV with the supercell's settings. Unless it is said below, a deep level stays put while those edges move, so its depth changes by that edge's shift.", "At a charge of +1, it has 1 O at 1.00 Å. At a charge of 0, with one unpaired electron and 66% of the atoms' spin on one V, it has 1 O at 0.99 Å.", "These energies put the crystal 12 meV per atom above its competing phases of other formulas, which is within the functional's error, so it is taken as level with them, which narrows the chemical potentials' range or fixes them. From H₂ gas at 1000 K and 1 bar, whatever else that would form, H⁺ costs −2.19 eV with the Fermi level at the valence-band top.", "At a charge of 0 the defect can capture a hole from the valence-band top, which frees 2.39 eV. The atoms then move, by 1.6 amu^½ Å in mass-weighted distance, and give 0.59 eV to phonons, so the emission peaks at 1.80 eV. Of that relaxation, 0.24 eV is the correction for the cell's size, mostly for the ions' polarisation beyond it. The motion and its forces are only those within the cell. By the forces that set off that motion, the phonons' mean energy is 76 meV, and so the Huang–Rhys factor is 7.8. That makes the band 0.50 eV wide at half its height in the cold, and 0.53 eV at 300 K. The two states' parabolas cross 1.4 eV up, which is the classical barrier to capture without light. Any error in HSE06's gap passes into these energies. Stiff modes rule the phonons' mean energy, so the Huang–Rhys factor is a lower bound. The hole is taken from its band's edge, though by this method it first traps itself in this crystal, by perhaps 0.20 eV, which would lower the zero-phonon line by as much. In our tests in GaN, this method's emission peaks were 0.15 to 0.9 eV too low.", "H₂ and O₂ are taken as no richer than at 1000 K and 1 bar, and all else is at 0 K. Steam and hydrogen's other gaseous compounds are counted only as solids at 0 K, so in a crystal that hydrogen reduces easily the true formation energy is higher. With the Fermi level less than 2.10 eV above the valence-band top its energy is below zero, so it would form until it had pushed the Fermi level back.", "The remaining notes are on the crystal's structure and ground state.", "The crystal lies 57 meV per atom above another structure of this formula, a measured one (COD 2106117) in space group Cmcm."]}, "run_times": {"this_property": ["Our DFT code, r²SCAN single point (12 atoms, 72 k-points): 10 s on 4 vCPUs (AMD EPYC).", "Our DFT code, HSE06 single point with band energies (12 atoms, 72 k-points, bands at 2 k-points): 41 s on 16 vCPUs (AMD EPYC).", "Our DFT code, r²SCAN single point with band energies (12 atoms, 160 k-points, bands at 4 k-points): 9 s on 4 vCPUs (AMD EPYC).", "Our DFT code, r²SCAN DFPT Γ-point phonons, permittivity and Born charges with their ground state (12 atoms, 108 k-points, further k-points of its own for the field's response): 29 s on 16 vCPUs (AMD EPYC).", "pydefect, finite-size charge corrections, 20 runs: 1 to 3 s each on 4 vCPUs, summing to 44 s.", "Its runs, timed or not, include those on the perfect crystal, and any on an element, but not those behind its hull of competing phases."]}}